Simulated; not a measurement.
{"material": "ScRh₃ on GaAs(110)", "family": "metallic compounds on III–V and II–VI semiconductors", "design": {"semiconductor": "GaAs", "face": "(110)", "contact": "ScRh3"}, "name": "ScRh₃ on GaAs(110)", "semiconductor": "GaAs", "semiconductor_face": "(110)", "contact": "ScRh3", "contact_structure": "relaxed from COD 2310176", "contact_space_group": "Pm-3m", "spin": "none, so any magnetic order is left out", "terminating_element": null, "segregated_element": null, "method": "Periodic cells of alternating semiconductor and contact, each with two interfaces and its own orientation of the contact, which takes the strain. The learned potential PET-MAD chose each cell's endings and arrangement. Our DFT code then relaxed all but the semiconductor's middle in r²SCAN (PAW, 480 eV). A barrier joins r²SCAN's Fermi level to the bulk's HSE06 band edges through the electrostatic potential in that middle, with spin–orbit coupling in the valence edge. It and the interface energy are means of the cell's two interfaces. The interface energy is against the bulk semiconductor and the strained contact, whose strain energy is the learned potential's, at the chemical potentials given, which are in the middle of any range that is left free, and against the pure element for any added atoms. That with no reservoir has each cell at the potentials that favour it least, of those that the two crystals allow. A relaxation has settled once its forces are under 0.12 eV/Å and the next step promises under 0.03 eV, or once they are under 0.35 eV/Å and two steps have gained under 0.03 eV.", "check_against_measurements": {"summary": "This method failed its comparison with measurements on such contacts. Against 47 published barriers of cleanly laid contacts on III–V crystals, nearly all pure metals and two on an antimony-covered face, it was 0.30 eV off (root mean square), and 0.19 eV too low on average. The difference between two contacts on one crystal was 0.22 eV off, which is worse than the 0.17 eV of predicting none, though the difference between two semiconductors under one metal did beat that. These compounds, the ordered alloys and interface energies are unchecked. So these values are this method's, and aren't known to be a real contact's.", "properties": {}}, "notes": ["arsenic's chemical potential is against its layers as r²SCAN relaxed them, which lie much further apart than in grey arsenic", "every interface is clean and at 0 K; the search lets the outer 3 to 4 Å of each crystal mix, which for a reactive metal can take up most or all of the contact, as that may be only 11 Å thick", "the search is short and can miss the lowest arrangement, and the barriers have no image lowering or band bending", "the k-mesh is shifted to leave out the zone's centre, so states at a band's very edge aren't sampled; a negative barrier means that the Fermi level lies in the band, and its size is rough", "VASP supplied the band edges' small steps from the k-mesh to the true extrema, and the spin–orbit shift"], "caution": "Some of these results are doubtful; see the notes after them.", "electron_barrier_eV": 0.45, "hole_barrier_eV": 0.78, "hse06_band_gap_eV": 1.23, "interface_energy_J_per_m2": -0.27, "interface_energy_with_no_reservoir_J_per_m2": 1.05, "values_are": "means over the cells", "cells_without_a_result": 0, "barrier_standard_error_eV": 0.24, "barrier_standard_error_is": "from the difference between a cell's two interfaces", "chemical_potentials_against_the_elements_eV": {"Ga": -0.45, "As": -0.45, "Sc": -1.31, "Rh": -0.44}, "cells": [{"contact_face": "(110)", "contact_strains_percent": [2.9, 2.9], "area_angstrom2": 45.5, "formula": "As28Ga24Rh32Sc15", "electron_barrier_eV": 0.45, "hole_barrier_eV": 0.78, "interface_energy_J_per_m2": -0.27, "rough_electron_barriers_at_the_semiconductors_upper_and_lower_faces_from_the_field_in_its_middle_eV": [0.2, 0.69], "k_mesh": [4, 4, 1], "largest_force_eV_per_angstrom": 0.065, "relaxation_settled": true, "thickest_mixed_layer_angstrom": 1.8, "contact_atoms": 47, "contact_atoms_over_3.6_angstrom_from_the_semiconductors": 30, "structure_from_the_learned_potential": {"lattice_angstrom": [[4.01, 5.671, 0.0], [-4.01, 5.671, 0.0], [1.987, 0.483, 42.003]], "species": ["Rh", "Rh", "Sc", "Sc", "Rh", "Rh", "Rh", "Rh", "Sc", "Sc", "Rh", "Rh", "As", "As", "Ga", "Ga", "As", "As", "Sc", "As", "As", "Ga", "Ga", "Ga", "Ga", "As", "As", "Ga", "As", "Ga", "As", "Ga", "As", "Ga", "As", "Ga", "As", "Ga", "As", "Ga", "As", "Ga", "As", "Ga", "As", "Ga", "As", "Ga", "As", "Ga", "As", "Ga", "As", "Ga", "As", "As", "As", "Ga", "Ga", "Ga", "Ga", "As", "As", "Sc", "Sc", "As", "As", "Rh", "Rh", "Sc", "Sc", "Rh", "Rh", "Rh", "Rh", "Sc", "Sc", "Rh", "Rh", "Rh", "Rh", "Rh", "Rh", "Sc", "Sc", "Rh", "Rh", "Rh", "Rh", "Rh", "Rh", "Sc", "Sc", "Rh", "Rh", "Rh", "Rh", "Rh", "Rh"], "cartesian_positions_angstrom": [[0.008, 8.827, -17.632], [0.007, 3.157, -17.614], [0.007, 6.0, -17.518], [0.007, 11.665, -17.508], [2.016, 7.446, -16.231], [-2.005, 7.446, -16.23], [2.002, 4.612, -16.155], [-1.99, 4.613, -16.154], [0.005, 8.879, -15.092], [0.005, 3.21, -15.041], [0.005, 6.08, -14.541], [0.005, 0.363, -14.482], [2.042, 7.388, -13.796], [-2.034, 7.386, -13.796], [1.994, 4.702, -13.643], [-1.985, 4.701, -13.641], [0.003, 10.162, -12.183], [0.006, 4.524, -12.182], [0.003, 7.434, -11.969], [-1.962, 7.203, -10.113], [1.968, 7.203, -10.111], [0.002, 11.491, -10.065], [0.003, 5.678, -9.792], [-1.944, 8.48, -8.035], [1.949, 8.481, -8.035], [0.002, 9.977, -8.071], [0.003, 4.149, -7.958], [0.0, 0.0, -6.015], [-2.005, 7.088, -6.015], [0.0, 5.671, -6.015], [2.005, 7.088, -6.015], [2.005, 2.835, -4.01], [0.0, 9.924, -4.01], [-2.005, 2.835, -4.01], [0.0, 4.253, -4.01], [-4.01, 5.671, -2.005], [-2.005, 7.088, -2.005], [0.0, 5.671, -2.005], [2.005, 7.088, -2.005], [2.005, 2.835, 0.0], [0.0, 9.924, 0.0], [-2.005, 2.835, 0.0], [0.0, 4.253, 0.0], [0.0, 0.0, 2.005], [-2.005, 7.088, 2.005], [0.0, 5.671, 2.005], [2.005, 7.088, 2.005], [-2.005, 8.506, 4.01], [0.0, 9.924, 4.01], [-2.005, 2.835, 4.01], [0.0, 4.253, 4.01], [0.0, 0.0, 6.015], [-2.005, 7.088, 6.015], [0.0, 5.671, 6.015], [2.005, 7.088, 6.015], [-0.002, 4.222, 8.022], [-0.002, 9.893, 8.022], [-2.007, 8.474, 8.027], [2.003, 8.474, 8.028], [-0.001, 5.629, 10.007], [-0.001, 11.3, 10.007], [-2.005, 7.157, 10.099], [2.005, 7.157, 10.099], [-0.003, 8.026, 11.974], [-0.003, 2.355, 11.978], [-0.006, 4.955, 12.432], [-0.006, 10.625, 12.432], [-2.013, 3.649, 13.374], [1.997, 3.649, 13.374], [-2.009, 6.461, 13.831], [1.998, 6.461, 13.831], [-0.007, 2.271, 14.832], [-0.007, 7.942, 14.833], [-0.008, 10.768, 14.993], [-0.008, 5.096, 14.994], [1.998, 3.643, 16.234], [-2.012, 3.643, 16.233], [-2.012, 6.501, 16.364], [1.997, 6.502, 16.364], [-0.008, 2.226, 17.631], [-0.008, 7.897, 17.631], [-0.008, 5.042, 17.661], [-0.008, 10.713, 17.661], [1.997, 6.477, 19.036], [-2.013, 6.476, 19.036], [-2.012, 3.645, 18.985], [1.998, 3.645, 18.986], [-0.01, 10.73, 20.371], [-0.008, 5.06, 20.371], [-0.008, 2.22, 20.337], [-0.01, 7.891, 20.337], [1.995, 3.645, 21.696], [-2.015, 3.644, 21.69], [1.996, 6.479, 21.738], [-2.013, 6.477, 21.741], [-0.015, 7.881, 23.051], [-0.008, 2.21, 23.05], [-0.01, 10.733, 23.092], [-0.011, 5.062, 23.092]]}, "structure_relaxed_in_r2scan": {"lattice_angstrom": [[4.01, 5.671, 0.0], [-4.01, 5.671, 0.0], [1.991, 0.472, 41.998]], "species": ["Rh", "Rh", "Sc", "Sc", "Rh", "Rh", "Rh", "Rh", "Sc", "Sc", "Rh", "Rh", "As", "As", "Ga", "Ga", "As", "As", "Sc", "As", "As", "Ga", "Ga", "Ga", "Ga", "As", "As", "Ga", "As", "Ga", "As", "Ga", "As", "Ga", "As", "Ga", "As", "Ga", "As", "Ga", "As", "Ga", "As", "Ga", "As", "Ga", "As", "Ga", "As", "Ga", "As", "Ga", "As", "Ga", "As", "As", "As", "Ga", "Ga", "Ga", "Ga", "As", "As", "Sc", "Sc", "As", "As", "Rh", "Rh", "Sc", "Sc", "Rh", "Rh", "Rh", "Rh", "Sc", "Sc", "Rh", "Rh", "Rh", "Rh", "Rh", "Rh", "Sc", "Sc", "Rh", "Rh", "Rh", "Rh", "Rh", "Rh", "Sc", "Sc", "Rh", "Rh", "Rh", "Rh", "Rh", "Rh"], "cartesian_positions_angstrom": [[0.006, 8.847, -17.625], [0.006, 3.174, -17.612], [0.006, 6.005, -17.5], [0.005, 11.672, -17.477], [2.013, 7.47, -16.253], [-2.003, 7.47, -16.253], [1.997, 4.62, -16.149], [-1.986, 4.62, -16.149], [0.005, 8.894, -15.102], [0.005, 3.219, -15.054], [0.005, 6.08, -14.581], [0.005, 0.378, -14.524], [2.041, 7.387, -13.812], [-2.031, 7.387, -13.812], [1.995, 4.717, -13.589], [-1.986, 4.717, -13.589], [0.004, 10.126, -12.156], [0.004, 4.458, -12.125], [0.004, 7.392, -11.99], [-1.964, 7.199, -10.103], [1.97, 7.199, -10.102], [0.003, 11.493, -10.069], [0.003, 5.672, -9.775], [-1.94, 8.483, -8.039], [1.944, 8.484, -8.039], [0.002, 9.987, -8.063], [0.002, 4.146, -7.938], [0.0, 0.0, -6.015], [-2.005, 7.088, -6.015], [0.0, 5.671, -6.015], [2.005, 7.088, -6.015], [2.005, 2.835, -4.01], [0.0, 9.924, -4.01], [-2.005, 2.835, -4.01], [0.0, 4.253, -4.01], [-4.01, 5.671, -2.005], [-2.005, 7.088, -2.005], [0.0, 5.671, -2.005], [2.005, 7.088, -2.005], [2.005, 2.835, 0.0], [0.0, 9.924, 0.0], [-2.005, 2.835, 0.0], [0.0, 4.253, 0.0], [0.0, 0.0, 2.005], [-2.005, 7.088, 2.005], [0.0, 5.671, 2.005], [2.005, 7.088, 2.005], [-2.005, 8.506, 4.01], [0.0, 9.924, 4.01], [-2.005, 2.835, 4.01], [0.0, 4.253, 4.01], [0.0, 0.0, 6.015], [-2.005, 7.088, 6.015], [0.0, 5.671, 6.015], [2.005, 7.088, 6.015], [-0.002, 4.232, 8.007], [-0.002, 9.903, 8.007], [-2.007, 8.481, 8.021], [2.003, 8.481, 8.021], [-0.003, 5.634, 10.001], [-0.003, 11.305, 10.001], [-2.008, 7.16, 10.069], [2.002, 7.16, 10.07], [-0.005, 8.064, 11.95], [-0.005, 2.393, 11.95], [-0.005, 4.991, 12.424], [-0.006, 10.661, 12.425], [-2.011, 3.648, 13.359], [1.999, 3.647, 13.358], [-2.01, 6.458, 13.881], [1.999, 6.458, 13.881], [-0.006, 2.234, 14.841], [-0.007, 7.905, 14.841], [-0.007, 10.702, 14.998], [-0.006, 5.031, 14.998], [1.998, 3.607, 16.229], [-2.012, 3.606, 16.227], [-2.012, 6.474, 16.383], [1.998, 6.476, 16.384], [-0.008, 2.229, 17.649], [-0.007, 7.9, 17.649], [-0.007, 4.992, 17.682], [-0.008, 10.663, 17.682], [1.997, 6.474, 19.036], [-2.012, 6.474, 19.036], [-2.012, 3.635, 18.983], [1.998, 3.637, 18.987], [-0.008, 10.736, 20.37], [-0.008, 5.066, 20.37], [-0.006, 2.235, 20.337], [-0.009, 7.906, 20.337], [1.997, 3.641, 21.714], [-2.013, 3.64, 21.706], [1.997, 6.475, 21.751], [-2.013, 6.478, 21.756], [-0.01, 7.838, 23.037], [-0.006, 2.168, 23.037], [-0.008, 10.762, 23.079], [-0.008, 5.092, 23.079]]}}], "notes_on_the_results": {"notes": ["in cell 1 the two interfaces together are rich in the semiconductor's anions, as the search could choose among a face's endings and add atoms; a real contact with fewer to draw on could have another barrier", "at electron barriers under 0.23 eV the Fermi level is inside r²SCAN's own conduction band, whose electrons may hold the barrier up", "in its cell the two crystals have mixed, so the interface isn't abrupt: the barrier there is that of the mixed layer found, and not of the contact's own crystal and face, and the interface energy includes the heat of that reaction, as far as this thin cell and short search let it go", "the search could add or remove atoms at the chemical potentials given, as if from a reservoir, and the interface energy includes what that gained; had the two crystals been their only source, with pure elements left over, the same cells would give 1.05 J/m², or less if those elements reacted in turn", "the calculated gap is 0.2 to 0.4 eV narrower than the measured one"]}, "run_times": ["structure search with the learned potential PET-MAD, 4 runs (99 to 199 atoms): 586 to 1,468 s each on 16 vCPUs (AMD EPYC).", "r²SCAN relaxation in our DFT code (99 atoms): 214 s on 16 vCPUs (AMD EPYC).", "r²SCAN single point in our DFT code (99 atoms): 379 s on 16 vCPUs (AMD EPYC)."]}